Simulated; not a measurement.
{"series": "β-Hydride elimination from iPr in In(iPr)Z2, in the gas", "what_changes": "the ligand Z, which stays", "about": "These values are gathered from the members' own records, and the series may have further members that aren't given here. A pair of members is compared in the methods that have both. The methods disagree on it if two put it in opposite orders, each by more than any stated margin, and it's otherwise too close to tell if one is within that margin. Signs are counted likewise. A percentage is null where the mean size is within the margin. Agreement between methods doesn't show that they're right.", "quantities": [{"quantity": "the reaction's enthalpy at 298 K, in kJ/mol", "methods_and_checks": ["Single points, in Gaussian bases, on PBE0-D3(BJ) structures, with shared vibrational and spin–orbit terms. CCSD(T) is in a triple-zeta basis, with MP2's correction to quadruple zeta. A member may never have been made. The check that follows covers only the members that are marked as within it. On 16 measured enthalpies of reductive elimination (of H2, CH4, SiH4 or a halogen, mostly from groups 13 and 14), ωB97M-V is off by a mean of 11 kJ/mol (3.7%), and passes the marks that were set beforehand."], "members": [{"member": "InH2(iPr) (Z = H)", "ωB97M-V": 78.0, "PBE0-D3(BJ)": 89.9, "r²SCAN-D4": 81.8, "ωB97M(2)": 81.9, "CCSD(T)": 81.1}, {"member": "InMe2(iPr) (Z = Me)", "ωB97M-V": 77.9, "PBE0-D3(BJ)": 89.4, "r²SCAN-D4": 81.4, "ωB97M(2)": 81.9, "CCSD(T)": 81.5}, {"member": "In(iPr)3 (Z = iPr, isopropyl)", "ωB97M-V": 78.5, "PBE0-D3(BJ)": 90.2, "r²SCAN-D4": 81.6, "ωB97M(2)": 82.7, "CCSD(T)": 82.3}, {"member": "In(iPr)Cl2 (Z = Cl)", "ωB97M-V": 95.2, "PBE0-D3(BJ)": 109.2, "r²SCAN-D4": 101.8, "ωB97M(2)": 100.3, "CCSD(T)": 99.8}], "agreement": {"margin": 4.0, "all methods": {"on_each_member's_sign": {"agree": 4, "disagree": 0}, "on_each_pair's_order": {"agree": 3, "disagree": 0, "too_close_to_tell": 3}}, "PBE0-D3(BJ) against ωB97M-V": {"on_each_member's_sign": {"agree": 4, "disagree": 0}, "on_each_pair's_order": {"agree": 3, "disagree": 0, "too_close_to_tell": 3}, "mean_difference": 12.3, "mean_absolute_difference_as_percent_of_the_mean_size": 14.9, "mean_absolute_difference_in_changes_between_members_as_percent_of_their_mean_size": 14.7}, "r²SCAN-D4 against ωB97M-V": {"on_each_member's_sign": {"agree": 4, "disagree": 0}, "on_each_pair's_order": {"agree": 3, "disagree": 0, "too_close_to_tell": 3}, "mean_difference": 4.25, "mean_absolute_difference_as_percent_of_the_mean_size": 5.2, "mean_absolute_difference_in_changes_between_members_as_percent_of_their_mean_size": 20.6}, "ωB97M(2) against ωB97M-V": {"on_each_member's_sign": {"agree": 4, "disagree": 0}, "on_each_pair's_order": {"agree": 3, "disagree": 0, "too_close_to_tell": 3}, "mean_difference": 4.3, "mean_absolute_difference_as_percent_of_the_mean_size": 5.2, "mean_absolute_difference_in_changes_between_members_as_percent_of_their_mean_size": 7.3}, "CCSD(T) against ωB97M-V": {"on_each_member's_sign": {"agree": 4, "disagree": 0}, "on_each_pair's_order": {"agree": 3, "disagree": 0, "too_close_to_tell": 3}, "mean_difference": 3.77, "mean_absolute_difference_as_percent_of_the_mean_size": 4.6, "mean_absolute_difference_in_changes_between_members_as_percent_of_their_mean_size": 9.0}}}, {"quantity": "the saddle point's enthalpy over the separate reactants at 298 K, in kJ/mol", "methods_and_checks": ["Single points, in Gaussian bases, on PBE0-D3(BJ) structures, with shared vibrational and spin–orbit terms. CCSD(T) is in a triple-zeta basis, with MP2's correction to quadruple zeta. A member may never have been made. The check that follows covers only the members that are marked as within it. A check on 9 measured activation energies (of β-hydride elimination from alkyls of B, Al and Ga, and of the decay of SiH4, Si2H6 and GeH4) missed its marks, as only 5 gave a saddle in PBE0. With ωB97M-V added for such saddles, 9 of the same cases give one, and ωB97M-V is off by a mean of 10 kJ/mol (6.3%), and most on Si2H6, whose saddle lies under its products. Its changes between like molecules are 83% off, and too few are clear for a verdict."], "members": [{"member": "InH2(iPr) (Z = H)", "ωB97M-V": 144.7, "PBE0-D3(BJ)": 139.0, "r²SCAN-D4": 126.1, "ωB97M(2)": 145.4, "CCSD(T)": 144.9}, {"member": "InMe2(iPr) (Z = Me)", "ωB97M-V": 150.0, "PBE0-D3(BJ)": 144.3, "r²SCAN-D4": 131.2, "ωB97M(2)": 150.6, "CCSD(T)": 149.7}, {"member": "In(iPr)3 (Z = iPr, isopropyl)", "ωB97M-V": 138.8, "PBE0-D3(BJ)": 133.9, "r²SCAN-D4": 118.7, "ωB97M(2)": 139.2, "CCSD(T)": 138.0}, {"member": "In(iPr)Cl2 (Z = Cl)", "ωB97M-V": 203.9, "PBE0-D3(BJ)": 203.6, "r²SCAN-D4": 196.2, "ωB97M(2)": 206.4, "CCSD(T)": 208.3}], "agreement": {"margin": 4.0, "all methods": {"on_each_member's_sign": {"agree": 4, "disagree": 0}, "on_each_pair's_order": {"agree": 6, "disagree": 0}}, "PBE0-D3(BJ) against ωB97M-V": {"on_each_member's_sign": {"agree": 4, "disagree": 0}, "on_each_pair's_order": {"agree": 6, "disagree": 0}, "mean_difference": -4.15, "mean_absolute_difference_as_percent_of_the_mean_size": 2.6, "mean_absolute_difference_in_changes_between_members_as_percent_of_their_mean_size": 8.5}, "r²SCAN-D4 against ωB97M-V": {"on_each_member's_sign": {"agree": 4, "disagree": 0}, "on_each_pair's_order": {"agree": 6, "disagree": 0}, "mean_difference": -16.3, "mean_absolute_difference_as_percent_of_the_mean_size": 10.2, "mean_absolute_difference_in_changes_between_members_as_percent_of_their_mean_size": 18.6}, "ωB97M(2) against ωB97M-V": {"on_each_member's_sign": {"agree": 4, "disagree": 0}, "on_each_pair's_order": {"agree": 6, "disagree": 0}, "mean_difference": 1.05, "mean_absolute_difference_as_percent_of_the_mean_size": 0.7, "mean_absolute_difference_in_changes_between_members_as_percent_of_their_mean_size": 3.2}, "CCSD(T) against ωB97M-V": {"on_each_member's_sign": {"agree": 4, "disagree": 0}, "on_each_pair's_order": {"agree": 6, "disagree": 0}, "mean_difference": 0.875, "mean_absolute_difference_as_percent_of_the_mean_size": 0.9, "mean_absolute_difference_in_changes_between_members_as_percent_of_their_mean_size": 8.0}}}]}